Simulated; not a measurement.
{"formula": "Cu2MgSiSe4", "space_group": "Pmn2_1", "property": "point defect", "of": {"defect": "Se vacancy", "site": ["Se", "2a", 0, 0.3533, 0.8868]}, "method": {"name": "DD-RSH-CAM supercell at one k-point, with the atoms relaxed from where r²SCAN left them after a search in PBEsol, and corrected for its size, with r²SCAN's changes of energy in a larger supercell of 160 atoms", "program": "VASP 6.6.1, with our DFT code for the band gap and the permittivities, and pydefect 0.10.1 for the correction", "known_error": "Seven anion vacancies' levels were 0.2 eV from measured ones on average; those tests had no larger supercell and no relaxation in the hybrid."}, "notes": ["Only the nearest neighbours are listed, so longer bonds may be left out. An element's sites are numbered in the order in which the structure lists them.", "The remaining notes are on the crystal's structure and ground state.", "r²SCAN puts Cu's and Ag's filled d levels too high, so such a compound's gap is typically 0.6 to 1.1 eV too narrow, and can close."], "caution": "Some of these results are doubtful; see the notes after them.", "values": {"host_band_gap_eV": 2.91, "stable_charges": [2, 1, 0], "further_charges_may_be_stable": true, "transition_levels": [{"charges": "+2/+1", "above_valence_band_eV": 0.6, "below_conduction_band_eV": 2.31}, {"charges": "+1/0", "above_valence_band_eV": 0.77, "below_conduction_band_eV": 2.15}], "capture_of_a_carrier": {"charge_before": 1, "captures": "electron", "zero_phonon_line_eV": 2.15, "relaxation_energy_eV": 1.06, "mean_phonon_energy_meV": null, "huang_rhys_factor": null, "classical_barrier_to_nonradiative_capture_eV": null, "emission_peak_if_radiative_eV": 1.09, "emission_width_at_300_K_eV": 0.58}}, "structure": {"cell": {"a": 7.955, "b": 6.782, "c": 6.514}, "sites": [["Cu", "4b", 0.2474, 0.177, 0], ["Mg", "2a", 0, 0.3461, 0.4889], ["Si", "2a", 0, 0.6764, 0.9913], ["Se", "2a", 0, 0.3533, 0.8868], ["Se", "2a", 0, 0.6967, 0.344], ["Se", "4b", 0.2315, 0.8409, 0.8678]], "relaxed_in": "r²SCAN", "starting_structure": "a measured one from the Crystallography Open Database"}, "ground_state": {"method": "r²SCAN", "program": "our DFT code", "energy_above_hull_meV_per_atom": 14, "magnetic_order": "none"}, "notes_on_the_results": {"notes": ["Charges from +2 to 0 were calculated, in a supercell of 64 atoms whose images lie 12.3 Å apart. There, at one mean-value k-point, away from Γ, VASP relaxed 20 defect structures with PBEsol, and then, with r²SCAN, the best at each charge that the defect held. A relaxation stops, often at its first step in the second functional, once it is predicted to gain under 4 meV more in the first or 8 meV in the second, and that gain is counted. One that runs out of steps may have up to 50 meV left. The size correction (after Kumagai and Oba) uses a static permittivity of 8.8 to 9.3 by axis. Each of three sites of Se had its own search through the charges. The numbers here are for the site Se1, on which the defect costs least in r²SCAN, to within 0.1 eV, in mid-gap.", "VASP then relaxed the perfect cell and three of the defect's structures in DD-RSH-CAM, on the same lattice. The perfect cell's atoms moved by up to 0.05 Å, which gained 0.42 eV, and the defect's structures were given the same moves beforehand. The valence-band top is the perfect cell's highest level, moved by r²SCAN's step from its k-point to the true top. The gap of 2.91 eV is DD-RSH-CAM's by our DFT code on r²SCAN's structure, plus the 0.15 eV by which relaxing widened it at the cell's k-point. DD-RSH-CAM's share of exact exchange falls from 100% at short range to 14% at long range, which is the inverse of the crystal's electronic permittivity, and is half way between at 0.4 Å. In our tests DD-RSH-CAM gives Cu₂O its measured gap, but makes those of CuCl, CuBr and CuI 0.5 to 0.8 eV too wide.", "With r²SCAN, VASP also relaxed the states that are stable or nearly so in a larger supercell, of 160 atoms whose images lie 15.9 Å apart, and corrected them likewise. That changed their energies by +0.04 eV at +2, +0.04 eV at +1 and +0.01 eV at 0. DD-RSH-CAM wasn't run in that cell, and its energies at those charges are given the same changes.", "As the Fermi level rises through the gap, the defect's charge seems to go from +2 to +1, then 0. (+2/+1) lies 0.60 eV above the valence-band top and 2.31 eV below the conduction-band bottom. (+1/0) lies 0.77 eV above the valence-band top and 2.15 eV below the conduction-band bottom. No negative state was found to be stable in the gap.", "Counting from the valence-band top, the study from r²SCAN's energies, in HSE06's gap of 2.1 eV, has (+2/+1) at 0.19 eV; (+1/0) at 0.37 eV. That puts (+2/+1) 1.90 eV and (+1/0) 1.73 eV below HSE06's conduction-band bottom. Not all of that study's levels are settled.", "At a charge of +2, one Mg atom nearby moves 1.0 Å away from the site, and then has 4 Se at 2.49 to 2.86 Å. At a charge of +1, with one unpaired electron and 42% of the atoms' spin on one Si, one Mg atom nearby moves 1.0 Å away from the site, and then has 4 Se at 2.49 to 2.84 Å. At a charge of 0, its nearest Si (at first 2.26 Å away) moves about 0.35 Å inwards, its 2 nearest Cu (at first 2.44 Å away) move about 0.5 Å outwards, and its nearest Mg (at first 2.57 Å away) moves about 0.5 Å inwards.", "The defect's own relaxation in DD-RSH-CAM gained 0.13 eV at +2, 0.06 eV at +1 and 0.03 eV at 0.", "At a charge of +1 the defect can capture an electron from the conduction-band bottom, which frees 2.15 eV. The atoms then rearrange, by 10.5 amu^½ Å in mass-weighted distance, and give 1.06 eV to phonons, so the emission peaks at 1.09 eV. Of that relaxation, 0.06 eV is the correction for the cell's size, mostly for the ions' polarisation beyond it. The motion and its forces are only those within the cell. An atom moves by 1.5 Å or more, so that distance is too long if a like site lies nearer. By the forces that set off that motion, the phonons' mean energy is 31 meV, and so the Huang–Rhys factor is 34. That makes the band 0.43 eV wide at half its height in the cold, and 0.58 eV at 300 K. The two states' parabolas cross 0.28 eV up, which is the classical barrier to capture without light. Any error in DD-RSH-CAM's gap passes into these energies. One pair of parabolas doesn't describe so long a move, so the phonons' energy, the Huang–Rhys factor and the barrier can't be trusted. This hybrid's light wasn't checked against measurement.", "No run was made at a negative charge, since the search stops where PBEsol shows no level of the defect's own for more electrons, so such a state isn't ruled out. Not every starting structure settled in the search for a distortion that traps an electron at a charge of +2, so a lower state at a charge of +1 may have been missed.", "The levels on the other sites are only for information, and are from r²SCAN's energies in the first supercell, counted from HSE06's valence-band top. On Se3 it costs 0.16 eV more in mid-gap, and has (+1/0) at 0.31 eV. On Se2 it costs 0.03 eV more in mid-gap, and has no level in the gap. Another site is within 0.1 eV of the cheapest somewhere in the gap, and its donor and deepest levels may differ from the reported site's by over 0.25 eV, so the real crystal may have both sites' levels.", "The study in r²SCAN has these doubts, which the hybrid hasn't tested. A separate search, for the crystal's doping limits, found this defect lower in the first supercell, with a formation energy at the valence-band top of 4.00 eV at a charge of −1 and 5.91 eV at −2, though perhaps on another site. So a stable charge or a level may be missing or wrong here.", "The charge +1 is stable by only 0.09 eV, which is within this method's error, so it may not be stable at all."]}, "run_times": {"this_property": ["Our DFT code, r²SCAN DFPT permittivity and Born charges with their ground state (16 atoms, 72 k-points, further k-points of its own for the field's response): 7 s on one H100 GPU.", "Our DFT code, RPA@r²SCAN dielectric matrix at one q-point with its ground state (16 atoms, 2 k-points, 1,466 empty bands, 150 eV screening cutoff): 36 s on 16 vCPUs (AMD EPYC).", "Our DFT code, DD-RSH-CAM single point (16 atoms, 54 k-points): 2.6 min on 16 vCPUs (AMD EPYC).", "Our DFT code, DD-RSH-CAM's screened stand-in single point with band energies (16 atoms, 54 k-points, bands at 5 k-points): 4.6 min on 16 vCPUs (AMD EPYC).", "Our DFT code, r²SCAN single point (16 atoms, 36 k-points): 23 s on 4 vCPUs (AMD EPYC).", "Our DFT code, HSE06 single point with band energies (16 atoms, 54 k-points, bands at 5 k-points): 5.0 min on 16 vCPUs (AMD EPYC).", "Our DFT code, r²SCAN single point with band energies (16 atoms, 54 k-points, bands at 4 k-points): 20 s on 4 vCPUs (AMD EPYC).", "Our DFT code, r²SCAN DFPT Γ-point phonons, permittivity and Born charges with their ground state (16 atoms, 72 k-points, further k-points of its own for the field's response): 10 min on 4 vCPUs (Intel Xeon 6975P-C).", "pydefect, finite-size charge corrections, 26 runs: 2 to 4 s each on 4 vCPUs, summing to 68 s.", "Its runs, timed or not, include those on the perfect crystal, and the semilocal search for the defect's structures."]}}